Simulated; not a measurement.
{"formula": "CsRbAuCl", "space_group": "R3m", "property": "orbital make-up of the electronic states", "method": {"name": "r²SCAN+rVV10, with Löwdin's projections of the states", "program": "our DFT code", "known_error": "In our tests on 61 crystals, our DFT code and VASP agreed within 0.05 eV on a centre and 1 point on a share nine times in ten, but another choice of orbitals often changes a share by 10 to 60% of itself, and typically moves a centre by 0.1 eV, or by 0.3 for an early metal's d and 0.7 for a metal's p."}, "notes": ["Our DFT code projects the states on free atoms' orbitals, made orthogonal by Löwdin's method, and our own script averages over energy, so counts and shares are approximate.", "A shell's centre is the mean energy of the middle 80% of its filled states, over all its element's atoms, and its marks are the means around their 10% and 90% points. Its count includes its share of the bonds, so a formally empty shell has one too.", "Energies are from the valence-band top, and states are counted down to −12 eV, or −17 for Cs 5p, Rb 4p and Cl 3p. A shell may have gaps between its marks, so its centre is a mean and needn't be a level. Weight in a distant band can pull a mark far out, and the centre too.", "The shares of the highest filled and the lowest empty state are means over any states that are degenerate with them. Those within 0.3 eV can differ, since a flatter band nearby can outweigh that state.", "The empty d shell of Cs isn't projected on, so the other atoms' shares take in part of that weight.", "These states are calculated without spin–orbit coupling, which would split Au 5d, Cs 5p and Rb 4p.", "The remaining notes are on the crystal's structure and ground state.", "In our tests on compounds of Rh, Ir, Pd, Pt or Au with oxygen or a halogen, the gap in r²SCAN+rVV10 was typically 30 to 50% narrower than HSE06's, which may itself be too wide."], "caution": "Some of these results are doubtful; see the notes after them.", "values": {"filled_shells": {"Cs 5p": {"electrons_per_atom": 6.0, "centre_eV": -7.46, "lower_mark_eV": -7.6, "upper_mark_eV": -7.3}, "Rb 4p": {"electrons_per_atom": 6.0, "centre_eV": -9.84, "lower_mark_eV": -9.9, "upper_mark_eV": -9.8}, "Au 5d": {"electrons_per_atom": 10.0, "centre_eV": -1.17, "lower_mark_eV": -1.3, "upper_mark_eV": -1.1}, "Cl 3p": {"electrons_per_atom": 5.8, "centre_eV": -1.95, "lower_mark_eV": -2.1, "upper_mark_eV": -1.8}}, "shares_within_0.3_eV_of_the_valence_band_top_percent": {"Au 5d": 2, "Cl 3p": 2, "the rest": 96}, "shares_within_0.3_eV_of_the_conduction_band_bottom_percent": {"Cl 3p": 1, "the rest": 99}, "shares_of_the_highest_filled_state_percent": {"Au 5d": 1, "Cl 3p": 1, "the rest": 98}, "shares_of_the_lowest_empty_state_percent": {"the rest": 100}}, "structure": {"cell": {"a": 4.799, "c": 24.282}, "sites": [["Cs", "3a", 0, 0, 0], ["Rb", "3a", 0, 0, 0.4914], ["Au", "3a", 0, 0, 0.2424], ["Cl", "3a", 0, 0, 0.7514]], "relaxed_in": "r²SCAN+rVV10", "starting_structure": "a calculated one from the Alexandria database"}, "ground_state": {"method": "r²SCAN+rVV10", "program": "our DFT code", "energy_above_hull_meV_per_atom": 73, "magnetic_order": "none"}, "notes_on_the_results": {"notes": ["The highest energy at which Cs 5p holds most of the states is −7.29 eV, and the next band begins 5.05 eV above that. The highest energy at which Rb 4p holds most of the states is −9.74 eV, and the next band begins 2.05 eV above that.", "The rest of the states lies in shells that aren't named, such as most elements' outer s, or in no orbital, as between the atoms. At the valence-band top and conduction-band bottom it is so large that the named shells are a poor description. Most metals' empty p shells aren't projected on, so their neighbours' counts and shares take in part of that weight."]}, "run_times": {"this_property": ["Our DFT code, r²SCAN+rVV10 single point with density of states (4 atoms, 6×6×6 k-mesh, 14×14×14 k-mesh for the density of states): 23 s on 16 vCPUs (Intel Xeon)."]}}